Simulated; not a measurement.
{"material": "β-Al₀.₅In₀.₅GaO₃/β-Al₀.₂₅In₀.₂₅Ga₁.₅O₃ on β-Ga₂O₃(010)", "family": "junctions of β-Ga₂O₃'s alloys", "design": {"substrate": "beta-Ga2O3", "face": "010", "first": "beta-Al0.5In0.5GaO3", "second": "beta-Al0.25In0.25Ga1.5O3"}, "junction": "β-Al₀.₅In₀.₅GaO₃/β-Al₀.₂₅In₀.₂₅Ga₁.₅O₃ on β-Ga₂O₃(010)", "structure": "β-gallia", "substrate": "β-Ga₂O₃", "face": "(010)", "method": {"program": "dft", "version": "0.2.0 for most permittivities and relaxations of superlattices", "settings": "PAW at 520 eV. Each layer is relaxed in r²SCAN as a strained bulk crystal. Its band edges are those of a dielectric-dependent hybrid, which is PBE0 with its share of exact exchange set once to the inverse of the layer's electronic permittivity in r²SCAN. r²SCAN adds the shifts from a finer k-mesh and from spin–orbit coupling. The potentials at the atoms of an r²SCAN superlattice line up the two layers, whose middles are held while the interfaces relax, and the barriers are the mean of its two interfaces'."}, "check_against_measurements": {"summary": "The barrier for electrons was compared with 10 measured junctions of β-(Al,Ga)₂O₃ on β-Ga₂O₃ (Bhuiyan et al., 2020, 2021 and 2023; Wakabayashi et al., 2018), each a valence offset from photoemission plus measured gaps, with up to 52% Al, which was rounded to eighths. Its mean error was 0.07 eV in a value and 0.12 eV in a change between two junctions, but nine of the ten come from one laboratory and are uncertain by 0.15 to 0.2 eV, and four are on (100), which isn't offered here since its calculated value depends by up to 0.2 eV on where the alloy's cell is cut. The barrier for holes, on which the type of alignment rests, failed its check, and the face's effect, alloys with In or more Al, other substrates and the gaps are unchecked.", "properties": {"barrier for electrons": {"bar": "met", "least_change_taken_as_resolved": "0.2 eV"}}, "failed": {"barrier for holes": "an error in a change of 0.133 eV, against a bar of 0.06 and 0.125 for predicting no change"}}, "warnings": "An alloy is one small ordered cell, the interfaces are undoped, and the atoms don't vibrate. Whether a layer could be grown, or would relax its strain, separate or take another structure, is untested.", "definitions": "The barrier for electrons is the second layer's conduction edge less the first's, and that for holes is the first's valence edge less the second's. Of the four methods, the last is the result, and the only one that the check against measurements speaks of. The substrate only sets the lattice in the plane. Strain is positive under tension, against a lattice that in an alloy is interpolated linearly between calculated ones.", "barriers_from_the_first_layer_into_the_second_eV": {"r²SCAN": {"electrons": 0.101, "holes": 0.224}, "HSE06": {"electrons": 0.133, "holes": 0.236}, "dielectric-dependent hybrid": {"electrons": 0.12, "holes": 0.206}, "that hybrid with spin–orbit coupling": {"electrons": 0.12, "holes": 0.205}}, "calculated_alignment": "straddling (type I)", "layers": [{"material": "β-Al₀.₅In₀.₅GaO₃", "is_an_ordered_model_of_an_alloy": true, "strains_along_the_cell_vectors_in_the_plane_percent": [-0.99, -2.02], "principal_strains_in_the_plane_percent": [-2.65, -0.72], "strain_along_the_growth_percent": 1.16, "mean_bonds_A": {"In–O": 2.128, "Al–O": 1.963, "Ga–O in tetrahedra": 1.84}, "electronic_permittivity_r2scan": 3.62, "share_of_exact_exchange": 0.276, "orbitals_of_the_edges_r2scan": {"valence": {"O 2p": 0.985, "Ga 3d": 0.01}, "conduction": {"O 2s": 0.281, "O 2p": 0.092, "In 5s": 0.213, "In 5p": 0.013, "Al 3s": 0.073, "Ga 4s": 0.316, "Ga 4p": 0.01}}, "gap_eV": {"r²SCAN": 2.641, "HSE06": 3.714, "dielectric-dependent hybrid": 4.69, "that hybrid with spin–orbit coupling": 4.691}, "structure_before_relaxing_A": {"symbols": ["O", "O", "O", "O", "O", "O", "O", "O", "O", "O", "O", "O", "In", "In", "Al", "Al", "Ga", "Ga", "Ga", "Ga"], "cell": [[5.809, 0.0, 0.0], [-2.925066, 11.899769, 0.0], [0.0, 0.0, 3.131851]], "positions": [[0.156354, 1.963462, 0.0], [2.764431, 2.05866, 0.0], [0.04208, 5.902285, 0.0], [2.841854, 5.997484, 0.0], [0.119503, 9.841109, 0.0], [2.72758, 9.936307, 0.0], [4.304387, 0.047599, 1.565926], [1.582036, 3.891225, 1.565926], [4.190113, 3.986423, 1.565926], [-1.306179, 7.913346, 1.565926], [1.301898, 8.008545, 1.565926], [-1.420453, 11.85217, 1.565926], [2.990452, 4.045922, 0.0], [-0.106518, 7.853848, 0.0], [1.356015, 1.903963, 1.565926], [1.527919, 9.995806, 1.565926], [4.354899, 1.070979, 0.0], [-1.470965, 10.82879, 0.0], [-0.008432, 4.878905, 1.565926], [2.892366, 7.020864, 1.565926]]}, "structure_after_relaxing_A": {"symbols": ["O", "O", "O", "O", "O", "O", "O", "O", "O", "O", "O", "O", "In", "In", "Al", "Al", "Ga", "Ga", "Ga", "Ga"], "cell": [[5.809, 0.0, 0.0], [-2.925066, 11.899769, 0.0], [0.0, 0.0, 3.135835]], "positions": [[0.190585, 1.823605, 0.0], [2.680949, 1.862334, 0.0], [0.062675, 5.76862, 0.0], [2.821259, 6.131149, 0.0], [0.202985, 10.037435, 0.0], [2.693349, 10.076164, 0.0], [4.340293, 0.046621, 1.567917], [1.477548, 3.692052, 1.567917], [4.28986, 3.853941, 1.567917], [-1.405926, 8.045828, 1.567917], [1.406386, 8.207717, 1.567917], [-1.456359, 11.853148, 1.567917], [2.943227, 3.998786, 0.0], [-0.059293, 7.900984, 0.0], [1.302342, 1.763107, 1.567917], [1.581592, 10.136662, 1.567917], [4.345082, 1.014422, 0.0], [-1.461148, 10.885347, 0.0], [0.007093, 4.787312, 1.567917], [2.876841, 7.112457, 1.567917]]}}, {"material": "β-Al₀.₂₅In₀.₂₅Ga₁.₅O₃", "is_an_ordered_model_of_an_alloy": true, "strains_along_the_cell_vectors_in_the_plane_percent": [-0.5, -1.02], "principal_strains_in_the_plane_percent": [-1.34, -0.37], "strain_along_the_growth_percent": 0.46, "mean_bonds_A": {"In–O": 2.131, "Ga–O": 2.003, "Al–O": 1.948, "Ga–O in tetrahedra": 1.842}, "electronic_permittivity_r2scan": 3.69, "share_of_exact_exchange": 0.271, "orbitals_of_the_edges_r2scan": {"valence": {"O 2p": 0.985, "Ga 3d": 0.011}, "conduction": {"O 2s": 0.306, "O 2p": 0.038, "In 5s": 0.12, "Ga 4s": 0.487, "Ga 4p": 0.011, "Al 3s": 0.038}}, "gap_eV": {"r²SCAN": 2.966, "HSE06": 4.083, "dielectric-dependent hybrid": 5.015, "that hybrid with spin–orbit coupling": 5.016}, "structure_before_relaxing_A": {"symbols": ["O", "O", "O", "O", "O", "O", "O", "O", "O", "O", "O", "O", "In", "Ga", "Ga", "Al", "Ga", "Ga", "Ga", "Ga"], "cell": [[5.809, 0.0, 0.0], [-2.925066, 11.899769, 0.0], [0.0, 0.0, 3.08582]], "positions": [[0.156354, 1.963462, 0.0], [2.764431, 2.05866, 0.0], [0.04208, 5.902285, 0.0], [2.841854, 5.997484, 0.0], [0.119503, 9.841109, 0.0], [2.72758, 9.936307, 0.0], [4.304387, 0.047599, 1.54291], [1.582036, 3.891225, 1.54291], [4.190113, 3.986423, 1.54291], [-1.306179, 7.913346, 1.54291], [1.301898, 8.008545, 1.54291], [-1.420453, 11.85217, 1.54291], [2.990452, 4.045922, 0.0], [-0.106518, 7.853848, 0.0], [1.356015, 1.903963, 1.54291], [1.527919, 9.995806, 1.54291], [4.354899, 1.070979, 0.0], [-1.470965, 10.82879, 0.0], [-0.008432, 4.878905, 1.54291], [2.892366, 7.020864, 1.54291]]}, "structure_after_relaxing_A": {"symbols": ["O", "O", "O", "O", "O", "O", "O", "O", "O", "O", "O", "O", "In", "Ga", "Ga", "Al", "Ga", "Ga", "Ga", "Ga"], "cell": [[5.809, 0.0, 0.0], [-2.925066, 11.899769, 0.0], [0.0, 0.0, 3.084163]], "positions": [[0.108369, 1.820526, 0.0], [2.705071, 1.898684, 0.0], [0.097661, 5.990014, 0.0], [2.887297, 6.192791, 0.0], [0.155158, 9.88106, 0.0], [2.656668, 9.942785, 0.0], [4.295977, -0.058725, 1.542082], [1.487696, 3.821811, 1.542082], [4.365185, 3.966412, 1.542082], [-1.253187, 8.006634, 1.542082], [1.317648, 8.125497, 1.542082], [-1.466552, 11.758752, 1.542082], [2.988538, 4.06399, 0.0], [-0.062183, 7.920304, 0.0], [1.283253, 1.776055, 1.542082], [1.506962, 10.015277, 1.542082], [4.30332, 0.946083, 0.0], [-1.503131, 10.758053, 0.0], [0.044103, 4.976214, 1.542082], [2.921489, 7.195474, 1.542082]]}}], "superlattice": {"thicknesses_A": {"β-Al₀.₂₅In₀.₂₅Ga₁.₅O₃": 10.8, "β-Al₀.₅In₀.₅GaO₃": 11.0}, "atoms_held": [2, 5, 9, 12, 16, 19, 22, 25, 29, 32, 36, 39, 44, 47, 50, 53, 58, 61, 64, 67, 71, 74, 78, 81, 85, 88, 93, 96, 100, 103, 107, 110, 113, 116, 121, 124, 127, 130, 135, 138], "structure_before_relaxing_A": {"symbols": ["O", "O", "O", "O", "O", "O", "O", "O", "O", "O", "O", "O", "O", "O", "O", "O", "O", "O", "O", "O", "O", "O", "O", "O", "O", "O", "O", "O", "O", "O", "O", "O", "O", "O", "O", "O", "O", "O", "O", "O", "O", "O", "In", "In", "In", "In", "Ga", "Ga", "Ga", "Ga", "Ga", "Ga", "Al", "Al", "Al", "Al", "Ga", "Ga", "Ga", "Ga", "Ga", "Ga", "Ga", "Ga", "Ga", "Ga", "Ga", "Ga", "Ga", "Ga", "O", "O", "O", "O", "O", "O", "O", "O", "O", "O", "O", "O", "O", "O", "O", "O", "O", "O", "O", "O", "O", "O", "O", "O", "O", "O", "O", "O", "O", "O", "O", "O", "O", "O", "O", "O", "O", "O", "O", "O", "O", "O", "In", "In", "In", "In", "In", "In", "In", "Al", "Al", "Al", "Al", "Al", "Al", "Al", "Ga", "Ga", "Ga", "Ga", "Ga", "Ga", "Ga", "Ga", "Ga", "Ga", "Ga", "Ga", "Ga", "Ga"], "cell": [[5.809, 0.0, 0.0], [-2.925066, 11.899769, 0.0], [0.0, 0.0, 21.769993]], "positions": [[0.108369, 1.820526, -0.0], [0.108369, 1.820526, 3.084163], [0.108369, 1.820526, 6.168326], [0.108369, 1.820526, 9.252489], [2.705071, 1.898684, 3.084163], [2.705071, 1.898684, 6.168326], [2.705071, 1.898684, 9.252489], [0.097661, 5.990014, -0.0], [0.097661, 5.990014, 3.084163], [0.097661, 5.990014, 6.168326], [0.097661, 5.990014, 9.252489], [2.887297, 6.192791, 3.084163], [2.887297, 6.192791, 6.168326], [2.887297, 6.192791, 9.252489], [0.155158, 9.88106, -0.0], [0.155158, 9.88106, 3.084163], [0.155158, 9.88106, 6.168326], [0.155158, 9.88106, 9.252489], [2.656668, 9.942785, 3.084163], [2.656668, 9.942785, 6.168326], [2.656668, 9.942785, 9.252489], [1.370911, 11.841044, 1.542082], [1.370911, 11.841044, 4.626245], [1.370911, 11.841044, 7.710408], [1.487696, 3.821811, 1.542082], [1.487696, 3.821811, 4.626245], [1.487696, 3.821811, 7.710408], [1.487696, 3.821811, 10.794571], [4.365185, 3.966412, 1.542082], [4.365185, 3.966412, 4.626245], [4.365185, 3.966412, 7.710408], [-1.253187, 8.006634, 1.542082], [-1.253187, 8.006634, 4.626245], [-1.253187, 8.006634, 7.710408], [-1.253187, 8.006634, 10.794571], [1.317648, 8.125497, 1.542082], [1.317648, 8.125497, 4.626245], [1.317648, 8.125497, 7.710408], [-1.466552, 11.758752, 1.542082], [-1.466552, 11.758752, 4.626245], [-1.466552, 11.758752, 7.710408], [-1.466552, 11.758752, 10.794571], [2.988538, 4.06399, -0.0], [2.988538, 4.06399, 3.084163], [2.988538, 4.06399, 6.168326], [2.988538, 4.06399, 9.252489], [-0.062183, 7.920304, 3.084163], [-0.062183, 7.920304, 6.168326], [-0.062183, 7.920304, 9.252489], [1.283253, 1.776055, 1.542082], [1.283253, 1.776055, 4.626245], [1.283253, 1.776055, 7.710408], [1.506962, 10.015277, 1.542082], [1.506962, 10.015277, 4.626245], [1.506962, 10.015277, 7.710408], [1.506962, 10.015277, 10.794571], [4.30332, 0.946083, -0.0], [4.30332, 0.946083, 3.084163], [4.30332, 0.946083, 6.168326], [4.30332, 0.946083, 9.252489], [-1.503131, 10.758053, 3.084163], [-1.503131, 10.758053, 6.168326], [-1.503131, 10.758053, 9.252489], [0.044103, 4.976214, 1.542082], [0.044103, 4.976214, 4.626245], [0.044103, 4.976214, 7.710408], [2.921489, 7.195474, 1.542082], [2.921489, 7.195474, 4.626245], [2.921489, 7.195474, 7.710408], [2.921489, 7.195474, 10.794571], [0.190585, 1.823605, 12.362488], [0.190585, 1.823605, 15.498323], [0.190585, 1.823605, 18.634158], [2.680949, 1.862334, 12.362488], [2.680949, 1.862334, 15.498323], [2.680949, 1.862334, 18.634158], [2.680949, 1.862334, 0.0], [0.062675, 5.76862, 12.362488], [0.062675, 5.76862, 15.498323], [0.062675, 5.76862, 18.634158], [2.821259, 6.131149, 12.362488], [2.821259, 6.131149, 15.498323], [2.821259, 6.131149, 18.634158], [2.821259, 6.131149, 0.0], [0.202985, 10.037435, 12.362488], [0.202985, 10.037435, 15.498323], [0.202985, 10.037435, 18.634158], [2.693349, 10.076164, 12.362488], [2.693349, 10.076164, 15.498323], [2.693349, 10.076164, 18.634158], [2.693349, 10.076164, 0.0], [4.340293, 0.046621, 10.79457], [4.340293, 0.046621, 13.930405], [4.340293, 0.046621, 17.06624], [4.340293, 0.046621, 20.202075], [1.477548, 3.692052, 13.930405], [1.477548, 3.692052, 17.06624], [1.477548, 3.692052, 20.202075], [4.28986, 3.853941, 10.79457], [4.28986, 3.853941, 13.930405], [4.28986, 3.853941, 17.06624], [4.28986, 3.853941, 20.202075], [-1.405926, 8.045828, 13.930405], [-1.405926, 8.045828, 17.06624], [-1.405926, 8.045828, 20.202075], [1.406386, 8.207717, 10.79457], [1.406386, 8.207717, 13.930405], [1.406386, 8.207717, 17.06624], [1.406386, 8.207717, 20.202075], [-1.456359, 11.853148, 13.930405], [-1.456359, 11.853148, 17.06624], [-1.456359, 11.853148, 20.202075], [2.943227, 3.998786, 12.362488], [2.943227, 3.998786, 15.498323], [2.943227, 3.998786, 18.634158], [-0.059293, 7.900984, 12.362488], [-0.059293, 7.900984, 15.498323], [-0.059293, 7.900984, 18.634158], [-0.059293, 7.900984, 0.0], [1.302342, 1.763107, 10.79457], [1.302342, 1.763107, 13.930405], [1.302342, 1.763107, 17.06624], [1.302342, 1.763107, 20.202075], [1.581592, 10.136662, 13.930405], [1.581592, 10.136662, 17.06624], [1.581592, 10.136662, 20.202075], [4.345082, 1.014422, 12.362488], [4.345082, 1.014422, 15.498323], [4.345082, 1.014422, 18.634158], [-1.461148, 10.885347, 12.362488], [-1.461148, 10.885347, 15.498323], [-1.461148, 10.885347, 18.634158], [-1.461148, 10.885347, 0.0], [0.007093, 4.787312, 10.79457], [0.007093, 4.787312, 13.930405], [0.007093, 4.787312, 17.06624], [0.007093, 4.787312, 20.202075], [2.876841, 7.112457, 13.930405], [2.876841, 7.112457, 17.06624], [2.876841, 7.112457, 20.202075]]}, "structure_after_relaxing_A": {"symbols": ["O", "O", "O", "O", "O", "O", "O", "O", "O", "O", "O", "O", "O", "O", "O", "O", "O", "O", "O", "O", "O", "O", "O", "O", "O", "O", "O", "O", "O", "O", "O", "O", "O", "O", "O", "O", "O", "O", "O", "O", "O", "O", "In", "In", "In", "In", "Ga", "Ga", "Ga", "Ga", "Ga", "Ga", "Al", "Al", "Al", "Al", "Ga", "Ga", "Ga", "Ga", "Ga", "Ga", "Ga", "Ga", "Ga", "Ga", "Ga", "Ga", "Ga", "Ga", "O", "O", "O", "O", "O", "O", "O", "O", "O", "O", "O", "O", "O", "O", "O", "O", "O", "O", "O", "O", "O", "O", "O", "O", "O", "O", "O", "O", "O", "O", "O", "O", "O", "O", "O", "O", "O", "O", "O", "O", "O", "O", "In", "In", "In", "In", "In", "In", "In", "Al", "Al", "Al", "Al", "Al", "Al", "Al", "Ga", "Ga", "Ga", "Ga", "Ga", "Ga", "Ga", "Ga", "Ga", "Ga", "Ga", "Ga", "Ga", "Ga"], "cell": [[5.809, 0.0, 0.0], [-2.925066, 11.899769, 0.0], [0.0, 0.0, 21.769993]], "positions": [[0.156031, 1.822026, -0.091854], [0.111888, 1.838431, 3.076533], [0.108369, 1.820526, 6.168326], [0.152657, 1.818494, 9.325972], [2.703197, 1.88599, 3.093645], [2.705071, 1.898684, 6.168326], [2.697831, 1.87959, 9.305991], [0.096209, 5.793011, -0.051764], [0.078144, 5.969376, 3.058872], [0.097661, 5.990014, 6.168326], [0.088586, 5.963856, 9.2874], [2.852501, 6.1455, 3.115651], [2.887297, 6.192791, 6.168326], [2.853978, 6.141322, 9.229098], [0.197854, 10.012408, -0.013506], [0.163379, 9.901518, 3.092097], [0.155158, 9.88106, 6.168326], [0.160149, 9.909285, 9.244474], [2.655355, 9.986313, 3.089878], [2.656668, 9.942785, 6.168326], [2.665346, 10.006636, 9.257255], [1.400491, 11.897722, 1.526096], [1.370911, 11.841044, 4.626245], [1.38076, 11.869498, 7.723572], [1.491129, 3.780657, 1.540009], [1.487696, 3.821811, 4.626245], [1.481538, 3.81284, 7.710696], [1.477351, 3.726111, 10.80374], [4.336085, 3.902189, 1.525836], [4.365185, 3.966412, 4.626245], [4.367632, 3.955924, 7.714962], [-1.333143, 8.03547, 1.696391], [-1.253187, 8.006634, 4.626245], [-1.251671, 7.986764, 7.691911], [-1.3257, 8.028167, 10.643934], [1.355172, 8.160957, 1.624759], [1.317648, 8.125497, 4.626245], [1.326221, 8.133128, 7.716693], [-1.458835, 11.778757, 1.541765], [-1.466552, 11.758752, 4.626245], [-1.461779, 11.768958, 7.706436], [-1.458665, 11.831068, 10.804081], [2.956414, 4.031939, -0.016029], [2.98617, 4.026592, 3.089886], [2.988538, 4.06399, 6.168326], [2.978525, 4.02221, 9.251968], [-0.052224, 7.931502, 3.124936], [-0.062183, 7.920304, 6.168326], [-0.051228, 7.935957, 9.208219], [1.270712, 1.76724, 1.509675], [1.283253, 1.776055, 4.626245], [1.271144, 1.773244, 7.729169], [1.541116, 10.075869, 1.533817], [1.506962, 10.015277, 4.626245], [1.515162, 10.043292, 7.726186], [1.548466, 10.077968, 10.815075], [4.32649, 0.987355, -0.034554], [4.310878, 0.955372, 3.090273], [4.30332, 0.946083, 6.168326], [4.328725, 0.975434, 9.273458], [-1.493405, 10.76826, 3.079426], [-1.503131, 10.758053, 6.168326], [-1.486127, 10.803211, 9.274323], [0.024391, 4.889439, 1.554528], [0.044103, 4.976214, 4.626245], [0.041915, 4.976557, 7.719357], [2.898286, 7.15723, 1.591115], [2.921489, 7.195474, 4.626245], [2.921297, 7.18341, 7.711186], [2.901468, 7.156655, 10.755122], [0.189592, 1.807431, 12.377078], [0.190585, 1.823605, 15.498323], [0.189917, 1.822358, 18.621085], [2.685662, 1.873984, 12.353322], [2.680949, 1.862334, 15.498323], [2.681084, 1.860236, 18.629483], [2.691977, 1.876211, -0.070834], [0.106447, 5.784786, 12.393765], [0.062675, 5.76862, 15.498323], [0.070152, 5.771564, 18.62224], [2.875796, 6.180396, 12.336752], [2.821259, 6.131149, 15.498323], [2.833694, 6.141237, 18.640381], [2.878511, 6.178606, 0.014521], [0.195252, 10.014236, 12.359741], [0.202985, 10.037435, 15.498323], [0.205029, 10.028973, 18.620969], [2.69392, 10.022751, 12.362387], [2.693349, 10.076164, 15.498323], [2.695278, 10.058499, 18.623083], [2.685069, 10.011175, -0.01569], [4.319424, -0.009201, 10.820188], [4.339121, 0.033582, 13.93133], [4.340293, 0.046621, 17.06624], [4.335788, 0.013407, 20.179729], [1.482509, 3.690251, 13.927924], [1.477548, 3.692052, 17.06624], [1.486679, 3.698038, 20.186603], [4.325671, 3.918339, 10.816294], [4.287737, 3.856059, 13.928871], [4.28986, 3.853941, 17.06624], [4.292016, 3.864743, 20.184148], [-1.400148, 8.055653, 13.916737], [-1.405926, 8.045828, 17.06624], [-1.408977, 8.08042, 20.211636], [1.36058, 8.167169, 10.719317], [1.393525, 8.201157, 13.922145], [1.406386, 8.207717, 17.06624], [1.388897, 8.195339, 20.201633], [-1.453959, 11.849167, 13.927663], [-1.456359, 11.853148, 17.06624], [-1.459001, 11.837178, 20.186606], [2.947479, 4.034132, 12.358309], [2.943227, 3.998786, 15.498323], [2.94284, 4.009062, 18.626838], [-0.079937, 7.887294, 12.318367], [-0.059293, 7.900984, 15.498323], [-0.065621, 7.892936, 18.638004], [-0.082693, 7.888847, 0.030708], [1.316582, 1.765859, 10.836809], [1.303456, 1.763774, 13.9355], [1.302342, 1.763107, 17.06624], [1.320606, 1.759333, 20.164017], [1.573091, 10.118052, 13.937798], [1.581592, 10.136662, 17.06624], [1.57112, 10.105424, 20.179376], [4.340515, 1.003387, 12.366522], [4.345082, 1.014422, 15.498323], [4.345858, 1.011918, 18.630561], [-1.472342, 10.86579, 12.372054], [-1.461148, 10.885347, 15.498323], [-1.461168, 10.867959, 18.620795], [-1.478171, 10.840643, -0.03886], [0.034715, 4.871555, 10.789507], [0.008817, 4.783695, 13.936538], [0.007093, 4.787312, 17.06624], [0.014287, 4.782661, 20.182521], [2.876532, 7.125664, 13.92755], [2.876841, 7.112457, 17.06624], [2.878481, 7.132714, 20.204359]]}}, "run_times": ["r²SCAN relaxation of a strained layer in the DFT code (20 atoms): 29 s on 16 vCPUs (AMD EPYC).", "r²SCAN bands and permittivity of a strained layer in the DFT code (20 atoms): 294 s on 16 vCPUs (AMD EPYC).", "r²SCAN, HSE06, dielectric-dependent hybrid and spin–orbit levels of a strained layer in the DFT code (20 atoms): 62 s on 16 vCPUs (AMD EPYC).", "r²SCAN relaxation of a strained layer in the DFT code (20 atoms): 48 s on 16 vCPUs (AMD EPYC).", "r²SCAN bands and permittivity of a strained layer in the DFT code (20 atoms): 122 s on 16 vCPUs (AMD EPYC).", "r²SCAN, HSE06, dielectric-dependent hybrid and spin–orbit levels of a strained layer in the DFT code (20 atoms): 103 s on 16 vCPUs (AMD EPYC).", "r²SCAN relaxation of the superlattice (140 atoms): 112 s on 16 vCPUs (AMD EPYC)."]}